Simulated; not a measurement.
{"formula": "Sr2Cu2Zn3", "space_group": "C2/m", "property": "electric field gradients and quadrupole couplings", "method": {"name": "r²SCAN", "program": "dft", "known_error": "In our tests on 74 crystals, 83 quadrupole couplings of various elements lay typically 10% from the measured ones, and within 25% four times in five, though small ones can be far off."}, "notes": ["The gradients are for atoms at rest. Vzz is the tensor's principal value of largest size. A coupling is the size of eQVzz/h, for the isotope's tabulated quadrupole moment Q (Stone, IAEA, INDC(NDS)-0833, 2021). A site's number counts its element's sites in the structure's order."], "caution": "Some of these results are doubtful; see the notes after them.", "structure": {"cell": {"a": 11.123, "b": 4.098, "c": 7.48, "beta": 120.49}, "sites": [["Sr", "4i", 0.3675, 0, 0.2404], ["Cu", "4i", 0.3746, 0, 0.8031], ["Zn", "2a", 0, 0, 0], ["Zn", "4i", 0.1607, 0, 0.4261]], "relaxed_in": "r²SCAN", "starting_structure": "a calculated one from the Alexandria database"}, "values": {"sites": {"Sr": {"Vzz_1e21_V_per_m2": -7.37, "asymmetry": 0.8, "isotope": "87Sr", "quadrupole_coupling_size_MHz": 54.3, "highest_NQR_line_MHz": 8.57}, "Cu": {"Vzz_1e21_V_per_m2": 4.97, "asymmetry": 0.28, "Vzz_axis": "at 82° to its shortest bond (to Zn)", "isotope": "63Cu", "quadrupole_coupling_size_MHz": 26.5, "highest_NQR_line_MHz": 13.4}, "Zn1": {"Vzz_1e21_V_per_m2": 6.36, "asymmetry": 0.32, "isotope": "67Zn", "quadrupole_coupling_size_MHz": 18.8, "highest_NQR_line_MHz": 5.52}, "Zn2": {"Vzz_1e21_V_per_m2": 4.29, "asymmetry": 0.32, "isotope": "67Zn", "quadrupole_coupling_size_MHz": 12.7, "highest_NQR_line_MHz": 3.72}}}, "ground_state": {"method": "r²SCAN", "program": "dft", "energy_above_hull_meV_per_atom": 27, "magnetic_order": "none"}, "notes_on_the_results": {"notes": ["By Löwdin's projections, Cu's d orbitals hold 9.79 electrons, and dxy + dx²−y² − (dxz + dyz)/2 − dz² is −0.01, with z along the axis of Vzz. These counts move charge from anions to cations, so they compare only between sites with like neighbours, and to about 0.03 electron. A positive imbalance makes Vzz more positive, but uneven p orbitals, which aren't counted, often outweigh it.", "At Sr, Zn1 and Zn2, a coarser mesh of k-points may change the gradient by up to a quarter, or by 0.04 × 10²¹ V/m² where it is small.", "Where the asymmetry is near 1, Vzz's sign and axis say little."]}, "run_times": {"this_property": ["r²SCAN single point with electric field gradients, 2 runs (7 atoms): 17 s (1,323 k-points) and 31 s (2,673 k-points) on 16 vCPUs (AMD EPYC).", "r²SCAN single point (7 atoms, 672 k-points): 15 s on 16 vCPUs (AMD EPYC).", "Together these used 17 vCPU-minutes."]}}